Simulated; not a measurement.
{"formula": "TmAu2", "space_group": "I4/mmm", "property": "relaxed structure and ground state", "method": {"name": "revPBE+D3", "program": "our DFT code", "in_general": "The crystal is relaxed with density functional theory in our DFT code, a plane-wave PAW code, using revPBE+D3, with spin. That is revPBE, a GGA functional, with the D3(BJ) correction for dispersion forces. DFT starts from a learned potential's guess (PET-MAD or PET-OMat) where that lies near the starting structure, and from the starting structure too where the guess goes far. A few collinear magnetic orders are tried wherever a moment survives, and the relaxation keeps the starting symmetry unless such an order lowers it. All this is at 0 K, for perfectly ordered crystals, without zero-point energy, spin–orbit coupling or a Hubbard U.", "caveats": ["Holding 4f in the core can leave false steps in formation energy against La and Lu, which keep it in the valence. We haven't measured them in revPBE+D3. A frozen 4f shell overstates the lanthanides' contraction. In our r²SCAN tests against measured cells, insulators' volumes were typically 2% too large with Pr or Nd and 1 to 2% too small with Dy to Tm, against 0.5% too large with Y, La or Lu.", "Our PAW files hold the 4f electrons of Tm in the core, as those of a trivalent ion, so its 4f moments and levels are left out unless a method treats that shell by name."]}, "notes": ["Tm is calculated as trivalent, with its 4f electrons held in the core, so their moment and levels are left out. Its PAW file is pslibrary's, regenerated by Quantum ESPRESSO 7.5's atomic code with an added f projector that was set by agreement with VASP.", "Holding 4f in the core can leave false steps in formation energy against La and Lu, which keep it in the valence. We haven't measured them in revPBE+D3. A frozen 4f shell overstates the lanthanides' contraction. In our r²SCAN tests against measured cells, insulators' volumes were typically 2% too large with Pr or Nd and 1 to 2% too small with Dy to Tm, against 0.5% too large with Y, La or Lu."], "values": {"volume_Å3_per_atom": 19.46, "density_g_per_cm3": 16.01, "formation_energy_eV_per_atom": -0.879, "band_gap_eV": 0.0, "magnetic_order_without_4f_moments": "none"}, "structure": {"cell": {"a": 3.624, "c": 8.891}, "sites": [["Tm", "2a", 0, 0, 0], ["Au", "4e", 0, 0, 0.3351]], "relaxed_in": "revPBE+D3", "starting_structure": "a measured one from the Crystallography Open Database", "before_relaxation": {"space_group": "I4/mmm", "cell": {"a": 3.644, "c": 8.896}, "sites": [["Tm", "2a", 0, 0, 0], ["Au", "4e", 0, 0, 0.333]]}}, "measured": ["Measured at an unlisted temperature: a = 3.644 Å and c = 8.896 Å (Atoji, The Journal of Chemical Physics, 1970; COD 1510472). The relaxed volume is 1.1% smaller. In the measured cell, the relaxed fractional coordinates put every atom within 0.02 Å of its measured place."], "notes_on_the_results": {"notes": ["Relaxed TmAu₂: space group I4/mmm, 3 atoms in the primitive cell, 19.46 Å³ per atom, 16.01 g/cm³", "Neighbours: Tm has 10 Au (8 at 2.95 and 2 at 2.98 Å) and 4 Tm at 3.62 Å. Au has 5 Au (1 at 2.93 and 4 at 2.98 Å) and 5 Tm (4 at 2.95 and 1 at 2.98 Å).", "Formation energy: −0.879 eV per atom, from hcp Tm (space group P6_3/mmc) and fcc Au (space group Fm-3m).", "Magnetism: no moments. No lower state came from starting with parallel spins. Tm's 4f moment is left out, since its 4f electrons are held in the core.", "Band gap (revPBE+D3): none, so it is a metal. The density of states at the Fermi level, averaged over about 0.1 eV, is 0.33 per eV per atom."]}, "run_times": {"this_calculation": ["Our DFT code, revPBE+D3 single point, 4 runs (3 atoms): from 2 s (512 k-points, light settings) to 4 s (512 k-points, spin-polarised, light settings) on 4 vCPUs (AMD EPYC), summing to 12 s.", "Our DFT code, revPBE+D3 relaxation, 2 runs (3 atoms): 10 s (600 k-points, 8 steps) and 21 s (3,888 k-points, 4 steps) on 4 vCPUs (AMD EPYC).", "Our DFT code, revPBE+D3 single point with band energies (3 atoms, 864 k-points, bands at 336 k-points): 5 s on 4 vCPUs (AMD EPYC).", "s-dftd3, D3 dispersion energies at several volumes (3 atoms): 1 s on 4 vCPUs (AMD EPYC).", "Together these used 3.3 vCPU-minutes."]}}